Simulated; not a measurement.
{"formula": "GeSe2", "space_group": "I-42d", "property": "point defect", "of": {"defect": "Se on Ge's site"}, "method": {"name": "HSE06 supercell at one k-point, with the atoms relaxed from where r²SCAN+rVV10 left them after a search in PBEsol, and corrected for its size, with r²SCAN+rVV10's changes of energy in a larger supercell of 96 atoms", "program": "VASP 6.6.1, with our DFT code for the band gap and the permittivities, and pydefect 0.10.1 for the correction", "known_error": "This sort of defect wasn't checked systematically, but donors' levels deeper than 0.1 eV were 0.3 eV from measured ones on average, and anion vacancies' 0.5 eV; those tests had no larger supercell and no relaxation in the hybrid."}, "notes": ["Charges from +2 to −2 were calculated, in a supercell of 48 atoms whose images lie 11.6 Å apart. There, at one mean-value k-point, away from Γ, VASP relaxed 13 defect structures with PBEsol, and then, with r²SCAN+rVV10, the best at each charge that the defect held. A relaxation stops, often at its first step in the second functional, once it is predicted to gain under 4 meV more in the first or 8 meV in the second, and that gain is counted. One that runs out of steps may have up to 50 meV left. The size correction (after Kumagai and Oba) uses a static permittivity of 9.4 to 10.5 by axis.", "Only the nearest neighbours are listed, so longer bonds may be left out.", "The remaining notes are on the crystal's structure and ground state.", "The gap in r²SCAN+rVV10 is typically 20 to 30% too narrow, by our tests."], "caution": "Some of these results are doubtful; see the notes after them.", "values": {"host_band_gap_eV": 2.46, "stable_charges": [2, 0, -1, -2], "transition_levels": [{"charges": "+2/0", "above_valence_band_eV": 0.67, "below_conduction_band_eV": 1.79}, {"charges": "0/-1", "above_valence_band_eV": 1.59, "below_conduction_band_eV": 0.87}, {"charges": "-1/-2", "above_valence_band_eV": 1.93, "below_conduction_band_eV": 0.53}]}, "structure": {"cell": {"a": 5.796, "c": 9.631}, "sites": [["Ge", "4a", 0, 0, 0], ["Se", "8d", 0.2475, 0.25, 0.125]], "relaxed_in": "r²SCAN+rVV10", "starting_structure": "a calculated one from the Materials Project"}, "ground_state": {"method": "r²SCAN+rVV10", "program": "our DFT code", "energy_above_hull_meV_per_atom": 0, "magnetic_order": "none"}, "notes_on_the_results": {"notes": ["VASP then relaxed the perfect cell and five of the defect's structures in HSE06, on the same lattice but without dispersion forces. The perfect cell's atoms moved by up to 0.02 Å, which gained 0.06 eV, and the defect's structures were given the same moves beforehand. The valence-band top is the perfect cell's highest level, moved by r²SCAN's step from its k-point to the true top. The gap of 2.46 eV is HSE06's by our DFT code on r²SCAN's structure, plus the 0.09 eV by which relaxing widened it at the cell's k-point.", "With r²SCAN+rVV10, VASP also relaxed the states that are stable or nearly so in a larger supercell, of 96 atoms whose images lie 15.1 Å apart, and corrected them likewise. That changed their energies by −0.13 eV at +2, 0.00 eV at +1, −0.05 eV at 0, −0.04 eV at −1 and −0.07 eV at −2. HSE06 wasn't run in that cell, and its energies at those charges are given the same changes.", "As the Fermi level rises through the gap, the defect's charge goes from +2 to 0, then −1, then −2. (+2/0) lies 0.67 eV above the valence-band top and 1.79 eV below the conduction-band bottom. It takes more than one electron at once (negative U), and there the charge +1 lies 0.29 eV higher. (0/−1) lies 1.59 eV above the valence-band top and 0.87 eV below the conduction-band bottom. (−1/−2) lies 1.93 eV above the valence-band top and 0.53 eV below the conduction-band bottom.", "Counting from the valence-band top, the study from r²SCAN+rVV10's energies, in HSE06's gap of 2.37 eV on r²SCAN's structure, has (+2/0) at 0.45 eV; (0/−1) at 1.47 eV; (−1/−2) at 1.84 eV.", "At a charge of +2, it has 2 Se at 2.34 Å, where Ge had 4 Se at 2.36 Å, and 2 Se atoms have moved 0.7 to 0.9 Å away from the defect's site. At a charge of 0, it has 4 Se at 2.39 to 2.66 Å, where Ge had 4 Se at 2.36 Å, and lies 0.3 Å off the site. At a charge of −1, with one unpaired electron and 84% of the atoms' spin on two Se, it has 3 Se at 2.39 to 2.65 Å, where Ge had 4 Se at 2.36 Å, and lies 0.5 Å off the site. At a charge of −2, it has 3 Se at 2.38 to 2.75 Å, where Ge had 4 Se at 2.36 Å, and lies 0.6 Å off the site.", "The defect's own relaxation in HSE06 gained 0.05 eV at +2, 0.04 eV at +1, 0.02 eV at 0, 0.02 eV at −1 and 0.04 eV at −2.", "The following capture's numbers are only for information, and aren't settled, since one of its two states isn't counted as stable. At a charge of +2 the defect can capture an electron from the conduction-band bottom, which frees 1.50 eV. The atoms then move, by 13.5 amu^½ Å in mass-weighted distance, and give 0.73 eV to phonons, so the emission peaks at 0.77 eV. By the forces that set off that motion, the phonons' mean energy is 15 meV, and so the Huang–Rhys factor is 50. That makes the band 0.24 eV wide at half its height in the cold, and 0.46 eV at 300 K. The two states' parabolas cross 0.21 eV up, which is the classical barrier to capture without light. Any error in HSE06's gap passes into these energies. This capture is at the level (+2/+1), 0.96 eV above the valence-band top and 1.50 eV below the conduction-band bottom. That isn't among the levels above, since the state at a charge of +1 misses being stable by 0.29 eV where it comes nearest. In that state, with one unpaired electron and 47% of the atoms' spin on one Se, it has 4 Se at 2.38 to 2.73 Å, where Ge had 4 Se at 2.36 Å.", "HSE06 often makes so wide a gap too narrow, by a few tenths of an eV or, in the widest, by over 2 eV, so levels may lie further from one edge or both than is given, and one just inside the true gap may be missed."]}, "run_times": {"this_property": ["Our DFT code, r²SCAN single point, 2 runs (6 atoms): 5 s (75 k-points) and 11 s (245 k-points) on 4 vCPUs (Intel Xeon 6975P-C).", "Our DFT code, r²SCAN single point with band energies, 3 runs (6 atoms): from 4 s (5×5×5 k-mesh, bands at 4 k-points) to 8 s (75 k-points, bands at 29 k-points) on 4 vCPUs, summing to 18 s.", "Our DFT code, HSE06 single point with band energies (6 atoms, 75 k-points, bands at 8 k-points): 40 s on 16 vCPUs (AMD EPYC).", "Our DFT code, r²SCAN DFPT Γ-point phonons, permittivity and Born charges with their ground state (6 atoms, 5×5×5 k-mesh, 5×5×5 k-mesh for the density and further k-points of its own for the field's response): 64 s on 4 vCPUs (Intel Xeon 6975P-C).", "pydefect, finite-size charge corrections, 24 runs: 2 to 3 s each on 4 vCPUs, summing to 49 s.", "Its runs, timed or not, include those on the perfect crystal, and the semilocal search for the defect's structures."]}}